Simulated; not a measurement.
{"series": "Exchange of hydroxide, oxide or water for H₃PO₄, to give M(III) with 1 × phosphate, at a net charge of 0", "what_changes": "the element M", "about": "These values are gathered from the members' own records, and the series may have further members that aren't given here. A pair of members is compared in the methods that have both. The methods disagree on it if two put it in opposite orders, each by more than any stated margin, and it's otherwise too close to tell if one is within that margin. Signs are counted likewise. A percentage is null where the mean size is within the margin. Agreement between methods doesn't show that they're right.", "quantities": [{"quantity": "log₁₀ K of exchange, with 12 outer waters", "methods_and_checks": ["Single points in def2-TZVPD and SMD water, with any CCSD(T) in a local approximation (DLPNO) and near its basis limit, on B3LYP-D4's structures and vibrations of the lowest forms that a learned potential proposed, at 25 °C. Any CCSD(T) has ωB97M-V's outer waters. All methods share their arrangements, which scatter by about 6 kJ/mol a solute, so small differences between members may be chance. We found too few measured constants of this sort to check it. As a rough guide, this is the check of our binding constants. Against 553 binding constants that were measured, or follow from measured constants, ωB97M-V's values with 12 outer waters were 2.5 powers of ten off on average (50% of their mean size), with a mean error of +1.8."], "members": [{"member": "B", "note": "[B(OH)₃] + H₃PO₄ ⇌ [B(H₂PO₄)(OH)₂(H₂O)].", "ωB97M-V": -1.2, "PBE0-D3(BJ)": -3.3, "r²SCAN-D4": -2.0}, {"member": "As", "note": "[As(OH)₃] + H₃PO₄ ⇌ [As(H₂PO₄)(OH)₂] + H₂O. Its record lists a doubt.", "ωB97M-V": -2.6, "PBE0-D3(BJ)": -4.2, "r²SCAN-D4": -5.3, "CCSD(T)": -2.4}, {"member": "Sb", "note": "[Sb(OH)₃] + H₃PO₄ + H₂O ⇌ [Sb(H₂PO₄)(OH)₂(H₂O)₂].", "ωB97M-V": 0.2, "PBE0-D3(BJ)": -2.9, "r²SCAN-D4": -3.6, "CCSD(T)": -1.6}], "agreement": {"margin": 0.5, "all methods": {"on_each_member's_sign": {"agree": 2, "disagree": 0, "too_close_to_tell": 1}, "on_each_pair's_order": {"agree": 2, "disagree": 1}}, "PBE0-D3(BJ) against ωB97M-V": {"on_each_member's_sign": {"agree": 2, "disagree": 0, "too_close_to_tell": 1}, "on_each_pair's_order": {"agree": 2, "disagree": 0, "too_close_to_tell": 1}, "mean_difference": -2.27, "mean_absolute_difference_as_percent_of_the_mean_size": 170.0, "mean_absolute_difference_in_changes_between_members_as_percent_of_their_mean_size": 53.6}, "r²SCAN-D4 against ωB97M-V": {"on_each_member's_sign": {"agree": 2, "disagree": 0, "too_close_to_tell": 1}, "on_each_pair's_order": {"agree": 2, "disagree": 1}, "mean_difference": -2.43, "mean_absolute_difference_as_percent_of_the_mean_size": 182.5, "mean_absolute_difference_in_changes_between_members_as_percent_of_their_mean_size": 107.1}, "CCSD(T) against ωB97M-V": {"on_each_member's_sign": {"agree": 1, "disagree": 0, "too_close_to_tell": 1}, "on_each_pair's_order": {"agree": 1, "disagree": 0}, "mean_difference": -0.8, "mean_absolute_difference_as_percent_of_the_mean_size": 71.4, "mean_absolute_difference_in_changes_between_members_as_percent_of_their_mean_size": 71.4}}}, {"quantity": "log₁₀ K of exchange, with no outer waters", "methods_and_checks": ["Single points in def2-TZVPD and SMD water, with any CCSD(T) in a local approximation (DLPNO) and near its basis limit, on B3LYP-D4's structures and vibrations of the lowest forms that a learned potential proposed, at 25 °C. Each species' form was chosen by ωB97M-V, allowing for outer waters, and so needn't be its lowest without them, or in another method. We found too few measured constants of this sort to check it. As a rough guide, this is the check of our binding constants. Against 553 binding constants that were measured, or follow from measured constants, ωB97M-V's values with no outer waters were 9.3 powers of ten off on average (185% of their mean size), with a mean error of +9.3."], "members": [{"member": "B", "note": "[B(OH)₃] + H₃PO₄ ⇌ [B(H₂PO₄)(OH)₂] + H₂O.", "ωB97M-V": -2.5, "PBE0-D3(BJ)": -2.6, "r²SCAN-D4": -2.6, "LC-ωPBE-D3(BJ)": -2.5, "CCSD(T)": -2.3}, {"member": "As", "note": "[As(OH)₃] + H₃PO₄ ⇌ [As(H₂PO₄)(OH)₂] + H₂O. Its record lists a doubt.", "ωB97M-V": 0.2, "PBE0-D3(BJ)": 0.3, "r²SCAN-D4": -0.2, "LC-ωPBE-D3(BJ)": 0.0, "CCSD(T)": 0.5}, {"member": "Sb", "note": "[Sb(OH)₃] + H₃PO₄ + H₂O ⇌ [Sb(H₂PO₄)(OH)₂(H₂O)₂].", "ωB97M-V": 1.5, "PBE0-D3(BJ)": 2.0, "r²SCAN-D4": 2.1, "LC-ωPBE-D3(BJ)": 1.2, "CCSD(T)": -0.4}], "agreement": {"margin": 0.5, "all methods": {"on_each_member's_sign": {"agree": 1, "disagree": 0, "too_close_to_tell": 2}, "on_each_pair's_order": {"agree": 2, "disagree": 1}}, "PBE0-D3(BJ) against ωB97M-V": {"on_each_member's_sign": {"agree": 2, "disagree": 0, "too_close_to_tell": 1}, "on_each_pair's_order": {"agree": 3, "disagree": 0}, "mean_difference": 0.167, "mean_absolute_difference_as_percent_of_the_mean_size": 16.7, "mean_absolute_difference_in_changes_between_members_as_percent_of_their_mean_size": 15.0}, "r²SCAN-D4 against ωB97M-V": {"on_each_member's_sign": {"agree": 2, "disagree": 0, "too_close_to_tell": 1}, "on_each_pair's_order": {"agree": 3, "disagree": 0}, "mean_difference": 0.0333, "mean_absolute_difference_as_percent_of_the_mean_size": 26.2, "mean_absolute_difference_in_changes_between_members_as_percent_of_their_mean_size": 25.0}, "LC-ωPBE-D3(BJ) against ωB97M-V": {"on_each_member's_sign": {"agree": 2, "disagree": 0, "too_close_to_tell": 1}, "on_each_pair's_order": {"agree": 3, "disagree": 0}, "mean_difference": -0.167, "mean_absolute_difference_as_percent_of_the_mean_size": 11.9, "mean_absolute_difference_in_changes_between_members_as_percent_of_their_mean_size": 7.5}, "CCSD(T) against ωB97M-V": {"on_each_member's_sign": {"agree": 1, "disagree": 0, "too_close_to_tell": 2}, "on_each_pair's_order": {"agree": 2, "disagree": 1}, "mean_difference": -0.467, "mean_absolute_difference_as_percent_of_the_mean_size": 57.1, "mean_absolute_difference_in_changes_between_members_as_percent_of_their_mean_size": 55.0}}}, {"quantity": "the product's shortest bond from the centre to that ligand, in Å", "methods_and_checks": ["B3LYP-D4 in C-PCM water, with no outer waters. Each species' form was chosen by ωB97M-V, allowing for outer waters, and so needn't be its lowest without them, or in another method."], "members": [{"member": "B", "note": "In [B(H₂PO₄)(OH)₂].", "B3LYP-D4": 1.408}, {"member": "As", "note": "In [As(H₂PO₄)(OH)₂].", "B3LYP-D4": 1.892}, {"member": "Sb", "note": "In [Sb(H₂PO₄)(OH)₂(H₂O)₂].", "B3LYP-D4": 2.138}]}]}